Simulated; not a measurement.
{"formula": "Ag7In", "space_group": "Fm-3m", "property": "relaxed structure and formation energy", "method": {"name": "r²SCAN", "program": "dft", "known_error": "On alloys and other crystals with few anions or none in our tests, it missed measured formation enthalpies by 0.05 eV per atom and volumes by 1.5% on average."}, "notes": ["A learned potential took the relaxation's first steps, and DFT finished it. No distortion of lower symmetry was looked for, except any that an order of spins or orbitals brings, so the crystal may be unstable against one.", "The hull is built from a list of measured and predicted phases of these elements, in the same method. Most of those were relaxed by a learned potential and then loosely by DFT, which in a few left the potential's cell as it was.", "In our tests the cohesive energies of 22 transition metals missed by 0.4 eV per atom on average, and a compound carries its elements' errors in proportion.", "The states at the Fermi level are averaged over about 0.1 eV.", "A label such as Ag1 counts that element's sites, in the structure's order.", "The formation energy is relative to fcc Ag and tetragonal In.", "Our list of phases has no other structure of this formula, so none was compared."], "values": {"formation_energy_eV_per_atom": -0.032, "energy_above_hull_meV_per_atom": 0, "cohesive_energy_eV_per_atom": 2.84, "band_gap_eV": 0.0, "states_at_fermi_level_per_eV_per_atom": 0.21, "unenhanced_sommerfeld_coefficient_mJ_per_K2_per_mol_of_atoms": 0.49, "density_g_per_cm3": 10.16, "volume_Å3_per_atom": 17.77, "magnetic_order": "none", "dimensions_of_bonding": 3, "is_polar": false, "nearest_neighbours_Å": {"Ag–Ag": 2.93, "Ag–In": 2.93}, "neighbours": {"Ag1": "12 Ag at 2.93 Å [cuboctahedron]", "Ag2": "10 Ag at 2.93 Å and 2 In at 2.93 Å [cuboctahedron]", "In": "12 Ag at 2.93 Å [cuboctahedron]"}, "lowest_mixture_of_other_formulas": [{"formula": "Ag5In", "space_group": "C2/m", "share_of_atoms": 0.75, "formation_energy_eV_per_atom": -0.04, "structure_is_from": "Alexandria"}, {"formula": "Ag", "share_of_atoms": 0.25}], "energy_above_that_mixture_meV_per_atom": -2}, "structure": {"cell": {"a": 8.285}, "sites": [["Ag", "4a", 0, 0, 0], ["Ag", "24d", 0, 0.25, 0.25], ["In", "4b", 0.5, 0.5, 0.5]], "relaxed_in": "r²SCAN", "before_relaxation": {"source": "a calculated one from the Alexandria database", "space_group": "Fm-3m", "cell": {"a": 8.387}, "sites": [["Ag", "4a", 0, 0, 0], ["Ag", "24d", 0, 0.25, 0.25], ["In", "4b", 0.5, 0.5, 0.5]]}}, "notes_on_the_results": {"notes": ["The relaxed crystal is itself among the listed phases, one from Alexandria.", "No lower state came from starting with parallel spins."]}, "run_times": {"relaxation_and_ground_state": ["The learned potential PET-MAD, first guess at the structure, which DFT may not use (8 atoms): 20 s on 4 vCPUs (AMD EPYC).", "r²SCAN single point, 5 runs (8 atoms): from 4 s (6×6×6 k-mesh, light settings) to 30 s (4×4×4 k-mesh, spin-polarised) on 4 vCPUs, summing to 59 s.", "r²SCAN relaxation (8 atoms, 7×7×7 k-mesh, 5 steps): 54 s on 4 vCPUs (Intel Xeon).", "r²SCAN single point with band energies (8 atoms, 7×7×7 k-mesh, bands at 68 k-points): 9 s on 4 vCPUs (AMD EPYC).", "Together these used 9.5 vCPU-minutes."]}}